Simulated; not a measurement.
{"formula": "Cs2MoO2S2", "space_group": "C2/c", "property": "spin–orbit splittings at the band edges", "method": {"name": "r²SCAN with spin–orbit coupling", "program": "dft", "known_error": "In our tests on 11 semiconductors with no atom heavier than tellurium, r²SCAN's split-off energies were typically 5% under the measured ones (in Carrier and Wei, arXiv:cond-mat/0403409), while its gaps are usually too narrow, and its spin splittings have had only one test against measurement (Sakano et al., arXiv:1205.3005)."}, "notes": ["The bands, and so the gap, were made self-consistent with spin–orbit coupling, with no atom moved.", "The crystal has an inversion, which with time reversal keeps every level twofold, so no band's spins are split.", "Coordinates of k are in the reciprocal axes of the conventional cell.", "The remaining notes are on the crystal's structure and ground state.", "The gap in r²SCAN+rVV10 is typically 20 to 30% too narrow, by our tests."], "structure": {"cell": {"a": 11.605, "b": 7.685, "c": 9.777, "beta": 117.91}, "sites": [["Cs", "8f", 0.1976, 0.0598, 0.3364], ["Mo", "4e", 0, 0.5808, 0.25], ["O", "8f", 0.1403, 0.4529, 0.3177], ["S", "8f", 0.0132, 0.2506, 0.9416]], "relaxed_in": "r²SCAN+rVV10", "starting_structure": "a calculated one from the Materials Project"}, "values": {"r²SCAN_gap_without_the_coupling_eV": 2.46, "r²SCAN_gap_with_the_coupling_eV": 2.46, "valence_top_at": "Γ", "conduction_bottom_at": "zone-boundary point k = (0.5, 0.5, 0)", "valence_spin_splitting_meV": 0, "valence_spin_splitting_coefficient_α_eV_Å": 0, "conduction_spin_splitting_meV": 0, "conduction_spin_splitting_coefficient_α_eV_Å": 0}, "ground_state": {"method": "r²SCAN+rVV10", "program": "dft", "energy_above_hull_meV_per_atom": 0, "magnetic_order": "none"}, "notes_on_the_results": {"notes": ["Without the coupling, neither edge is a threefold level that lies clear of the other bands, so no split-off energy is given."]}, "run_times": {"this_property": ["r²SCAN single point (14 atoms, 30 k-points): 8 s on 4 vCPUs (AMD EPYC).", "r²SCAN single point (14 atoms, 120 k-points): 8 s on 16 vCPUs (AMD EPYC).", "r²SCAN single point with band energies, 2 runs (14 atoms, 30 k-points): 7 s (bands at 36 k-points) and 13 s (bands at 73 k-points) on 16 vCPUs (AMD EPYC).", "r²SCAN single point with band energies (14 atoms, 30 k-points, bands at 30 k-points): 18 s on 4 vCPUs (AMD EPYC).", "r²SCAN+SOC single point with band energies (14 atoms, 30 k-points, with a search for the band edges over many further k-points): 20 s on 16 vCPUs (AMD EPYC).", "Together these used 15 vCPU-minutes."]}}